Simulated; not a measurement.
{"formula": "Mn4O7F", "space_group": "P1", "property": "relaxed structure and formation energy", "method": {"name": "r²SCAN+U (U = 1.7 eV on Mn)", "program": "dft", "known_error": "On oxides and halides with a U in our tests, it missed measured formation enthalpies by 0.03 eV per atom and volumes by 1% on average. Its competing phases and elements may have used any of our builds. Put on one zero, their energies agreed within 0.13 meV per atom in nine of ten, but about one magnetic run in fifty ended in another state."}, "notes": ["A learned potential took the relaxation's first steps, and DFT finished it. No distortion of lower symmetry was looked for, except any that an order of spins or orbitals brings, so the crystal may be unstable against one.", "The hull is built from a list of measured and predicted phases of these elements, in the same method. Most of those were relaxed by a learned potential and then loosely by DFT, which in a few left the potential's cell as it was.", "The energies of the metals with a U, and of O₂, F₂ and Cl₂, each have a shift that is fitted to measured formation enthalpies.", "In our tests on fluorides of Cr and Co, the method favoured the metal's higher valence by about 0.2 eV per metal atom, which bears on the energy above the hull.", "A label such as Mn1 counts that element's sites, in the structure's order.", "The formation energy is relative to Mn's fitted energy, O₂'s fitted energy and F₂'s fitted energy.", "Our list of phases has no other structure of this formula, so none was compared.", "The relaxed crystal is itself among the listed phases, one from the Materials Project.", "r²SCAN+U can choose the wrong magnetic order, or give one to a crystal that really has none."], "caution": "Some of these results are doubtful; see the notes after them.", "values": {"formation_energy_eV_per_atom": -1.921, "energy_above_hull_meV_per_atom": 54, "band_gap_eV": 0.0, "states_at_fermi_level_per_eV_per_atom": 0.03, "unenhanced_sommerfeld_coefficient_mJ_per_K2_per_mol_of_atoms": 0.07, "density_g_per_cm3": 5.05, "volume_Å3_per_atom": 9.61, "magnetic_order": "ferromagnetic", "kind_of_order_is_decided_in_this_method": true, "net_moment_μB_per_formula_unit": 13.0, "dimensions_of_bonding": 3, "is_polar": true, "nearest_neighbours_Å": {"Mn–O": 1.82, "Mn–F": 1.96}, "neighbours": {"Mn1 and Mn2": "5 O at 1.82 to 1.99 Å and 1 F at 1.96 to 2.16 Å [MnO₅F octahedron, uneven bonds, angles 78 to 101°]", "Mn3": "6 O at 1.86 to 1.97 Å [MnO₆ octahedron, angles 81 to 98°]", "Mn4": "5 O at 1.82 to 1.93 Å and 1 F at 1.98 Å [MnO₅F octahedron, angles 81 to 95°]", "O1, O2, O5 and O6": "3 Mn at 1.88 to 1.99 Å", "O3, O4 and O7": "3 Mn at 1.82 to 1.97 Å", "F": "3 Mn (1 at 1.96, 1 at 1.98 and 1 at 2.16 Å)"}, "shortest_distances_of_other_pairs_Å": {"Mn–Mn": 2.83}, "lowest_mixture_of_other_formulas": [{"formula": "MnO2", "space_group": "P4_2/mnm", "share_of_atoms": 0.875, "formation_energy_eV_per_atom": -1.836, "structure_is_from": "the Materials Project"}, {"formula": "MnF2", "space_group": "P4_2/mnm", "share_of_atoms": 0.125, "formation_energy_eV_per_atom": -2.953, "structure_is_from": "the Materials Project"}], "energy_above_that_mixture_meV_per_atom": 54}, "structure": {"cell": {"a": 4.399, "b": 4.859, "c": 5.397, "alpha": 89.51, "beta": 88.32, "gamma": 89.4}, "sites": [["Mn", "1a", 0, 0, 0], ["Mn", "1a", 0.0041, 0.4826, 0.6939], ["Mn", "1a", 0.5083, 0.9791, 0.4996], ["Mn", "1a", 0.5191, 0.4758, 0.2227], ["O", "1a", 0.2459, 0.157, 0.746], ["O", "1a", 0.2771, 0.1563, 0.2453], ["O", "1a", 0.2832, 0.6539, 0.47], ["O", "1a", 0.7306, 0.3021, 0.463], ["O", "1a", 0.7495, 0.8093, 0.2463], ["O", "1a", 0.7799, 0.8198, 0.7471], ["O", "1a", 0.7801, 0.3178, 0.9726], ["F", "1a", 0.2562, 0.6684, 0.985]], "relaxed_in": "r²SCAN+U (U = 1.7 eV on Mn)", "before_relaxation": {"source": "a calculated one from the Materials Project", "space_group": "P1", "cell": {"a": 4.483, "b": 4.975, "c": 5.52, "alpha": 89.96, "beta": 88.58, "gamma": 89.92}, "sites": [["Mn", "1a", 0, 0, 0], ["Mn", "1a", 0.0014, 0.4823, 0.6921], ["Mn", "1a", 0.5066, 0.9802, 0.4999], ["Mn", "1a", 0.5195, 0.4783, 0.2182], ["O", "1a", 0.2426, 0.1608, 0.7425], ["O", "1a", 0.2785, 0.1561, 0.2435], ["O", "1a", 0.2785, 0.6537, 0.4663], ["O", "1a", 0.7361, 0.3069, 0.4641], ["O", "1a", 0.747, 0.8134, 0.2437], ["O", "1a", 0.7775, 0.8156, 0.7427], ["O", "1a", 0.7778, 0.3188, 0.969], ["F", "1a", 0.2518, 0.6628, 0.9762]]}}, "notes_on_the_results": {"notes": ["The states at the Fermi level are averaged over about 0.1 eV. Its bands overlap so little that this average may be what gives it most of them, so they and the Sommerfeld coefficient are only rough.", "Through their 5 O and 1 F, Mn1, Mn2 and Mn4 each share edges with 2 Mn, and corners with 8 Mn (Mn–O/F–Mn 123 to 134°). Through its 6 O, Mn3 shares edges with 2 Mn, and corners with 8 Mn (Mn–O–Mn 123 to 131°).", "Occupations of the d shells' natural orbitals, out of 1 for each spin, with U = 1.7 eV on Mn: Mn1, majority 0.99 × 3, 0.56, 0.49 and minority 0.29, 0.27, 0.13, 0.12, 0.10; Mn2, majority 0.99 × 2, 0.98, 0.89, 0.48 and minority 0.25, 0.15, 0.09, 0.08, 0.07; Mn3, majority 0.99 × 2, 0.98, 0.54, 0.52 and minority 0.30, 0.28, 0.12, 0.11, 0.10; Mn4, majority 0.99 × 3, 0.56, 0.52 and minority 0.30, 0.27, 0.12, 0.11, 0.10.", "The electrons with a U may settle in several states, and this is the lowest that a search found in this cell.", "It has no gap, as the valence and conduction bands overlap, by at least 0.03 eV.", "The crystal comes out as a metal with its U, which suits insulators: a U favours moments, and an order of charges or orbitals that would open a gap can be missed."]}, "run_times": {"relaxation_and_ground_state": ["The learned potential PET-OMat, first guess at the structure, which DFT may not use (12 atoms): 9 s on 4 vCPUs (AMD EPYC).", "r²SCAN+U single point, 12 runs (12 atoms, spin-polarised): from 16 s (48 k-points, light settings) to 30 s (80 k-points) on 4 vCPUs (AMD EPYC), summing to 4.5 min.", "r²SCAN+U single point, 46 runs (spin-polarised): from 8 s (12 atoms, 160 k-points, light settings) to 55 s (24 atoms, 192 k-points) on 16 vCPUs (AMD EPYC), summing to 14 min.", "r²SCAN+U search for the lowest filling of the orbitals, 2 runs (12 atoms, 24 k-points, spin-polarised, light settings): 18 to 28 s each on 4 vCPUs (AMD EPYC).", "r²SCAN+U relaxation, 8 runs (spin-polarised): from 22 s (12 atoms, 160 k-points, 6 steps) to 57 s (24 atoms, 90 k-points, 7 steps) on 16 vCPUs (AMD EPYC), summing to 6.0 min.", "r²SCAN+U single point with band energies, 5 runs (12 atoms, 756 k-points, spin-polarised): from 45 s (bands at 30 k-points) to 71 s (bands at 449 k-points) on 16 vCPUs (AMD EPYC), summing to 4.6 min.", "Together these used 6.9 vCPU-hours."]}}